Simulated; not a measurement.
{"formula": "YNi3Zn9", "space_group": "C2/m", "property": "relaxed structure and formation energy", "method": {"name": "r²SCAN", "program": "dft", "known_error": "On alloys and other crystals with few anions or none in our tests, it missed measured formation enthalpies by 0.05 eV per atom and volumes by 1.5% on average. Its competing phases and elements may have used any of our builds. Put on one zero, their energies agreed within 0.13 meV per atom in nine of ten, but about one magnetic run in fifty ended in another state."}, "notes": ["A learned potential took the relaxation's first steps, and DFT finished it. No distortion of lower symmetry was looked for, except any that an order of spins or orbitals brings, so the crystal may be unstable against one.", "The hull is built from a list of measured and predicted phases of these elements, in the same method. Most of those were relaxed by a learned potential and then loosely by DFT, which in a few left the potential's cell as it was.", "In our tests the cohesive energies of 22 transition metals missed by 0.4 eV per atom on average, and a compound carries its elements' errors in proportion.", "The states at the Fermi level are averaged over about 0.1 eV.", "A label such as Ni1 counts that element's sites, in the structure's order.", "The formation energy is relative to hcp Y (ferromagnetic in r²SCAN, unlike the real metal; the moments lower that metal by about 40 meV per Y atom), ferromagnetic fcc Ni and hcp Zn.", "Our list of phases has no other structure of this formula, so none was compared."], "values": {"formation_energy_eV_per_atom": -0.295, "energy_above_hull_meV_per_atom": 26, "cohesive_energy_eV_per_atom": 2.7, "band_gap_eV": 0.0, "states_at_fermi_level_per_eV_per_atom": 0.43, "unenhanced_sommerfeld_coefficient_mJ_per_K2_per_mol_of_atoms": 1.01, "density_g_per_cm3": 7.76, "volume_Å3_per_atom": 14.04, "magnetic_order": "none", "dimensions_of_bonding": 3, "is_polar": false, "nearest_neighbours_Å": {"Ni–Zn": 2.45, "Y–Zn": 2.98}, "neighbours": {"Y": "14 Zn at 2.98 to 3.29 Å and 6 Ni (2 at 3.26 and 4 at 3.29 Å)", "Ni1": "10 Zn (2 at 2.47, 4 at 2.53 and 4 at 2.62 Å) and 2 Y at 3.26 Å [icosahedron]", "Ni2": "8 Zn at 2.45 to 2.59 Å, 2 Ni at 2.47 Å and 2 Y at 3.29 Å [icosahedron]", "Zn1": "2 Ni at 2.47 Å, 8 Zn (4 at 2.51 and 4 at 2.71 Å) and 2 Y at 3.29 Å [icosahedron]", "Zn2": "3 Ni (1 at 2.45, 1 at 2.47 and 1 at 2.53 Å), 7 Zn at 2.51 to 2.79 Å and 2 Y at 3.10 and 3.15 Å [distorted icosahedron]", "Zn3": "3 Ni (1 at 2.54, 1 at 2.59 and 1 at 2.62 Å), 9 Zn at 2.62 to 3.05 Å and 1 Y at 2.98 Å"}, "lowest_mixture_of_other_formulas": [{"formula": "Y2Ni3Zn14", "space_group": "R-3m", "share_of_atoms": 0.731, "formation_energy_eV_per_atom": -0.35, "structure_is_from": "our own calculations"}, {"formula": "NiZn", "space_group": "P4/mmm", "share_of_atoms": 0.198, "formation_energy_eV_per_atom": -0.254, "structure_is_from": "the Materials Project"}, {"formula": "Ni16Zn53", "space_group": "Cmce", "share_of_atoms": 0.072, "formation_energy_eV_per_atom": -0.201, "structure_is_from": "the Materials Project"}], "energy_above_that_mixture_meV_per_atom": 26}, "structure": {"cell": {"a": 4.942, "b": 12.181, "c": 6.514, "beta": 111.42}, "sites": [["Y", "2a", 0, 0, 0], ["Ni", "2c", 0, 0, 0.5], ["Ni", "4e", 0.25, 0.25, 0], ["Zn", "2d", 0, 0.5, 0.5], ["Zn", "8j", 0.1108, 0.3869, 0.2179], ["Zn", "8j", 0.1537, 0.1765, 0.3397]], "relaxed_in": "r²SCAN", "before_relaxation": {"source": "a calculated one from the Alexandria database", "space_group": "C2/m", "cell": {"a": 5.017, "b": 12.428, "c": 6.575, "beta": 111.71}, "sites": [["Y", "2a", 0, 0, 0], ["Ni", "2c", 0, 0, 0.5], ["Ni", "4e", 0.25, 0.25, 0], ["Zn", "2d", 0, 0.5, 0.5], ["Zn", "8j", 0.1113, 0.3873, 0.2169], ["Zn", "8j", 0.1554, 0.1755, 0.3391]]}}, "notes_on_the_results": {"notes": ["The relaxed crystal is itself among the listed phases, one from Alexandria.", "No lower state came from starting with parallel or opposed spins."]}, "run_times": {"relaxation_and_ground_state": ["The learned potential PET-OMat, first guess at the structure, which DFT may not use (13 atoms): 8 s on 4 vCPUs (Intel Xeon).", "r²SCAN single point, 2 runs (13 atoms): 15 s (192 k-points, light settings) and 16 s (48 k-points, spin-polarised) on 4 vCPUs (AMD EPYC).", "r²SCAN single point, 9 runs: from 11 s (13 atoms, 192 k-points, spin-polarised, light settings) to 53 s (26 atoms, 96 k-points, spin-polarised, light settings) on 16 vCPUs (AMD EPYC), summing to 3.0 min.", "r²SCAN relaxation (13 atoms, 240 k-points, 5 steps): 16 s on 16 vCPUs (AMD EPYC).", "r²SCAN single point with band energies (13 atoms, 288 k-points, bands at 368 k-points): 19 s on 16 vCPUs (AMD EPYC).", "Together these used 61 vCPU-minutes."]}}